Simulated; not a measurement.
{"formula": "BaSn2", "space_group": "Fd-3m", "property": "relaxed structure and formation energy", "method": {"name": "r²SCAN", "program": "dft", "known_error": "On alloys and other crystals with few anions or none in our tests, it missed measured formation enthalpies by 0.05 eV per atom and volumes by 1.5% on average. Its competing phases and elements may have used any of our builds. Put on one zero, their energies agreed within 0.13 meV per atom in nine of ten, but about one magnetic run in fifty ended in another state."}, "notes": ["A learned potential took the relaxation's first steps, and DFT finished it. No distortion of lower symmetry was looked for, except any that an order of spins or orbitals brings, so the crystal may be unstable against one.", "The values with spin–orbit coupling rest on a further run, with no atom moved. All the others leave it out.", "The hull is built from a list of measured and predicted phases of these elements, in the same method. Most of those were relaxed by a learned potential and then loosely by DFT, which in a few left the potential's cell as it was.", "The states at the Fermi level are averaged over about 0.1 eV.", "The formation energy is relative to bcc Ba and grey Sn.", "r²SCAN puts grey tin, the reference for Sn, about 0.1 eV per atom too far below white tin, the metal (against the real difference in Mehl et al., arXiv:2010.07168). So a metal's formation energy can be about 0.1 eV too high for each Sn atom, as our fit to measured intermetallics also finds, with a wide scatter. That changes its energy above the hull only where elemental Sn is a competing phase."], "structure": {"origin_choice": 2, "cell": {"a": 9.163}, "sites": [["Ba", "8a", 0.125, 0.125, 0.125], ["Sn", "16d", 0.5, 0.5, 0.5]], "relaxed_in": "r²SCAN", "before_relaxation": {"source": "a calculated one from the Alexandria database", "space_group": "Fd-3m", "origin_choice": 2, "cell": {"a": 9.24}, "sites": [["Ba", "8a", 0.125, 0.125, 0.125], ["Sn", "16d", 0.5, 0.5, 0.5]]}}, "values": {"formation_energy_eV_per_atom": -0.564, "energy_above_hull_meV_per_atom": 132, "cohesive_energy_eV_per_atom": 3.42, "band_gap_eV": 0.0, "states_at_fermi_level_per_eV_per_atom": 0.53, "unenhanced_sommerfeld_coefficient_mJ_per_K2_per_mol_of_atoms": 1.25, "density_g_per_cm3": 6.47, "volume_Å3_per_atom": 32.06, "magnetic_order": "none", "formation_energy_with_spin_orbit_eV_per_atom": -0.564, "band_gap_with_spin_orbit_eV": 0.0, "states_at_fermi_level_with_spin_orbit_per_eV_per_atom": 0.48, "dimensions_of_bonding": 3, "is_polar": false, "nearest_neighbours_Å": {"Sn–Sn": 3.24, "Ba–Sn": 3.8}, "neighbours": {"Ba": "12 Sn at 3.80 Å and 4 Ba at 3.97 Å", "Sn": "6 Sn at 3.24 Å and 6 Ba at 3.80 Å"}, "lowest_mixture_of_other_formulas": [{"formula": "Ba3Sn5", "space_group": "Cmcm", "share_of_atoms": 0.667, "formation_energy_eV_per_atom": -0.723, "structure_is_from": "the Materials Project"}, {"formula": "BaSn3", "space_group": "P6_3/mmc", "share_of_atoms": 0.333, "formation_energy_eV_per_atom": -0.494, "structure_is_from": "the Materials Project"}], "energy_above_that_mixture_meV_per_atom": 83}, "measured": ["Measured on BaSn2 (P-3m1): volume 34.65 Å³/atom (293 K, diffraction)."], "notes_on_the_results": {"notes": ["The crystal lies 132 meV per atom above another structure of this formula, a measured one (COD 8102994) in space group P-3m1. That structure has a formation energy of −0.696 eV per atom and 35.9 Å³ per atom, and is listed with 3 atoms in its primitive cell. On its own mesh of k-points, that structure's gap is zero in r²SCAN.", "No lower state came from starting with parallel or opposed spins. The first, coarse run had moments, which died in the relaxation.", "With spin–orbit coupling any gap is at most 0.03 eV."]}, "run_times": {"relaxation_and_ground_state": ["The learned potential PET-MAD, first guess at the structure, which DFT may not use (6 atoms): 14 s on 4 vCPUs (AMD EPYC).", "r²SCAN single point, 8 runs: from 3 s (6 atoms, 6×6×6 k-mesh, light settings) to 24 s (12 atoms, 108 k-points, spin-polarised, light settings) on 4 vCPUs (AMD EPYC), summing to 88 s.", "r²SCAN relaxation, 2 runs (6 atoms, 6×6×6 k-mesh, spin-polarised, 4 steps): 9 to 14 s each on 4 vCPUs (AMD EPYC).", "r²SCAN single point with band energies (6 atoms, 6×6×6 k-mesh, bands at 51 k-points): 11 s on 4 vCPUs (AMD EPYC).", "r²SCAN single point with density of states (6 atoms, 5×5×5 k-mesh, 10×10×10 k-mesh for the density of states): 12 s on 4 vCPUs (AMD EPYC).", "r²SCAN+SOC single point with density of states (6 atoms, 5×5×5 k-mesh, 10×10×10 k-mesh for the density of states): 13 s on 16 vCPUs (AMD EPYC).", "r²SCAN+SOC single point with band energies (6 atoms, 5×5×5 k-mesh, bands at 7 k-points): 11 s on 4 vCPUs (AMD EPYC).", "Together these used 14 vCPU-minutes."]}}